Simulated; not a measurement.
{"formula": "Sr2MnHfO6", "space_group": "Fm-3m", "property": "refractive index and optical absorption", "method": {"name": "r²SCAN+U by independent particles, moved to HSE06's gap, without excitons, local fields, phonons or spin–orbit coupling", "program": "dft", "known_error": "We have no test on magnets, and in our tests on 54 other crystals with direct gaps over 1.2 eV, it missed the refractive index measured below the gap by 3% on average."}, "notes": ["In a magnet one shift for all transitions is crude, and those within an ion's own shell, which colour many such crystals, are missing.", "The onsets share the error of HSE06's gap. In our tests on 44 magnetic insulators of 3d metals, HSE06 missed the measured gap, mostly an edge of absorption, by 0.7 eV on average, and was usually too wide.", "The remaining notes are on the crystal's structure and ground state.", "In our tests on oxides, the gap in r²SCAN with a U missed measured ones by 0.5 eV on average, and was about as often too wide as too narrow.", "r²SCAN+U can choose the wrong magnetic order, or give one to a crystal that really has none."], "caution": "Some of these results are doubtful; see the notes after them.", "structure": {"cell": {"a": 7.893}, "sites": [["Sr", "8c", 0.25, 0.25, 0.25], ["Mn", "4a", 0, 0, 0], ["Hf", "4b", 0.5, 0.5, 0.5], ["O", "24e", 0.2402, 0, 0]], "relaxed_in": "r²SCAN+U (U = 1.7 eV on Mn)", "starting_structure": "a guess, made by putting other elements into a known structure and scaling its cell"}, "values": {"refractive_index_at_long_wavelengths": 2.16, "electronic_permittivity": 4.68, "refractive_index_at_589_nm": 2.24, "abbe_number": 20, "onset_of_direct_absorption_at_1_per_μm_eV": 3.9, "onset_above_band_gap_eV": 0.44, "onset_of_direct_absorption_at_10_per_μm_eV": 4.0, "direct_absorption_at_589_nm_per_μm": 0, "efficiency_of_an_ideal_solar_cell_0.5_μm_thick_by_direct_absorption_percent": 0.1}, "ground_state": {"method": "r²SCAN+U", "program": "dft", "energy_above_hull_meV_per_atom": 0, "magnetic_order": "antiferromagnetic"}, "notes_on_the_results": {"notes": ["Every transition is moved up by 1.14 eV, which makes the least direct gap 3.46 eV, as in HSE06. That is also its band gap.", "The transition across r²SCAN+U's least direct gap is forbidden or nearly so: its Kane energy 2|p|²/m is under 0.01 eV. The first transition at that point whose mean Kane energy is 1 eV or more lies 0.47 eV higher.", "Direct absorption that is under 1 per μm, but can still matter in a thick piece, begins at the least direct gap of 3.46 eV.", "The polarisations' onsets lie close together: their spread, from where one reaches 1 per μm to where all do, is 0.03 eV.", "Up to 10 eV, the mean ε₂, smoothed by 0.1 eV, has peaks of 3.2 at 4.4 eV, 5.6 at 5.3 eV, 3.5 at 6.6 eV and 7.3 at 8.4 eV.", "The order of its spins splits polarisations that the given structure makes alike, so the spread of the onsets is unsure, and the birefringence may owe something to that order.", "The remaining notes are on the crystal's structure and ground state.", "In rougher runs, whose k-points may differ, another magnetic order lies only 0.1 meV per Mn above the one that is given, and has a gap in r²SCAN+U that is about 0.4 eV wider."]}, "run_times": {"this_property": ["HSE06 single point (20 atoms, 32 k-points, spin-polarised): 29 s on 16 vCPUs (Intel Xeon).", "r²SCAN+U single point with independent-particle optics (20 atoms, 216 k-points, 193 bands, k·p interpolation between the k-points, spin-polarised): 2.1 min on 16 vCPUs (Intel Xeon).", "r²SCAN+U single point with independent-particle optics (20 atoms, 216 k-points, 1 k-point for the optics, 68 empty bands, spin-polarised): 50 s on 16 vCPUs (Intel Xeon).", "Together these used 54 vCPU-minutes."]}}